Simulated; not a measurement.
{"formula": "MnPdSb6", "space_group": "C2/m", "property": "Mössbauer parameters", "of": {"nucleus": "121Sb"}, "method": {"name": "r²SCAN+rVV10", "program": "dft", "known_error": "In our tests its isomer shifts missed 16 measured ones by 0.5 mm/s on average, and its quadrupole couplings missed 83 measured ones of various elements, three of them Sb's, by 10% in the median."}, "notes": ["The parameters are for atoms at rest. Velocities are for the γ ray of 37.13 keV. The coupling is eQVzz, for the ground level's tabulated quadrupole moment Q of −543 mb (Stone, IAEA, INDC(NDS)-0833, 2021). A site's number counts its element's sites in the structure's order.", "The hyperfine field rests on the calculated magnetic order, leaves out its orbital and dipolar parts, and isn't given as a value. At Sb in Pd₂MnSb it was 15% too large (Phys. Rev. C 13, OSTI 7362589).", "The isomer shift is against InSb, from the density at the nucleus by a straight line that is fitted to the measured shifts of 16 sites. In our tests that line put InSb itself at +0.47 mm/s, and not at zero. How well it ranks similar crystals hasn't been tested.", "Spin–orbit coupling is left out, which can move the gradients at and beside Sb. In our tests it moved some heavy elements' by next to nothing, and Bi's in Bi₂Se₃ by over half.", "The gradients are those of the magnetic state, whose order, uneven filling of the orbitals or slight distortion can give a site a gradient or an asymmetry that the structure's symmetry forbids.", "Where the asymmetry is near 1, the signs and Vzz's axis say little.", "The remaining notes are on the crystal's structure and ground state.", "r²SCAN+rVV10 can give a metal moments that are too large, or that the real one lacks, and can choose the wrong order."], "caution": "Some of these results are doubtful; see the notes after them.", "values": {"sites": {"Sb1": {"isomer_shift_mm_per_s": -2.03, "quadrupole_coupling_mm_per_s": 4.31, "Vzz_1e21_V_per_m2": 9.84, "asymmetry": 0.99, "contact_hyperfine_field_T": null}, "Sb2": {"isomer_shift_mm_per_s": -0.63, "quadrupole_coupling_mm_per_s": 8.15, "Vzz_1e21_V_per_m2": -18.6, "asymmetry": 0.53, "Vzz_axis": "along b", "contact_hyperfine_field_T": null}, "Sb3": {"isomer_shift_mm_per_s": -1.34, "quadrupole_coupling_mm_per_s": 6.74, "Vzz_1e21_V_per_m2": -15.4, "asymmetry": 0.58, "Vzz_axis": "at 13° to its shortest bond (to Mn)", "contact_hyperfine_field_T": null}, "Sb4": {"isomer_shift_mm_per_s": -1.35, "quadrupole_coupling_mm_per_s": 6.8, "Vzz_1e21_V_per_m2": -15.5, "asymmetry": 0.56, "Vzz_axis": "at 13° to its shortest bond (to Mn)", "contact_hyperfine_field_T": null}}, "mean_isomer_shift_mm_per_s": -1.34}, "structure": {"cell": {"a": 13.408, "b": 9.444, "c": 9.452, "beta": 135.24}, "sites": [["Mn", "4e", 0.25, 0.25, 0], ["Pd", "4f", 0.25, 0.25, 0.5], ["Sb", "4i", 0.1561, 0, 0.308], ["Sb", "4i", 0.157, 0, 0.0027], ["Sb", "8j", 0.0013, 0.3469, 0.8449], ["Sb", "8j", 0.1531, 0.1565, 0.6535]], "relaxed_in": "r²SCAN+rVV10", "starting_structure": "a calculated one from the Alexandria database"}, "ground_state": {"method": "r²SCAN+rVV10", "program": "dft", "energy_above_hull_meV_per_atom": 33, "magnetic_order": "antiferromagnetic"}, "notes_on_the_results": {"notes": ["At Sb1 the asymmetry is so near 1 that the quadrupole coupling and Vzz have no sign.", "At Sb1 the calculation gives a contact hyperfine field of zero.", "At Sb2 the calculation gives a contact hyperfine field of zero.", "At Sb3 the calculation gives a contact hyperfine field of size 41.9 T.", "At Sb4 the calculation gives a contact hyperfine field of size 41.7 T.", "By Löwdin's projections, Sb2's valence shell holds 1.73 s and 3.47 p electrons, of which the p orbital along the axis of Vzz holds 1.30 electrons, and the two across it 1.09 each on average; Sb3's valence shell holds 1.74 s and 3.33 p electrons, of which the p orbital along the axis of Vzz holds 1.23 electrons, and the two across it 1.05 each on average; Sb4's valence shell holds 1.74 s and 3.33 p electrons, of which the p orbital along the axis of Vzz holds 1.23 electrons, and the two across it 1.05 each on average. These counts move charge from anions to cations, so they compare only between sites with like neighbours, and to about 0.03 electron. In our tests such counts followed large changes of a gradient, but not always those of about 10%. In a few test crystals an s electron was worth about −19 mm/s of shift, and a p electron +1."]}, "run_times": {"this_property": ["r²SCAN+rVV10 single point with electric field gradients, 2 runs (16 atoms, spin-polarised): 2.9 min (6×6×6 k-mesh) and 7.5 min (500 k-points) on 16 vCPUs (AMD EPYC).", "r²SCAN+rVV10 single point (16 atoms, 6×6×6 k-mesh, spin-polarised): 4.2 min on 16 vCPUs (AMD EPYC).", "Together these used 3.9 vCPU-hours."]}}